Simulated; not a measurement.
{"formula": "BaGe2", "space_group": "I4_1/amd", "property": "relaxed structure and ground state", "method": {"name": "PBE+D3", "program": "dft", "in_general": "The crystal is relaxed with density functional theory in a plane-wave PAW code, using PBE+D3, with spin. That is PBE, a GGA functional, with the D3(BJ) correction for dispersion forces. DFT starts from a learned potential's guess (PET-MAD or PET-OMat) where that lies near the starting structure, and from the starting structure too where the guess goes far. A few collinear magnetic orders are tried wherever a moment survives, and the relaxation keeps the starting symmetry unless such an order lowers it. All this is at 0 K, for perfectly ordered crystals, without zero-point energy, spin–orbit coupling or a Hubbard U."}, "structure": {"origin_choice": 2, "cell": {"a": 4.742, "c": 14.688}, "sites": [["Ba", "4a", 0, 0.75, 0.125], ["Ge", "8e", 0, 0.25, 0.2912]], "relaxed_in": "PBE+D3", "starting_structure": "a measured one from the Crystallography Open Database", "before_relaxation": {"space_group": "I4_1/amd", "origin_choice": 2, "cell": {"a": 4.769, "c": 14.737}, "sites": [["Ba", "4a", 0, 0.75, 0.125], ["Ge", "8e", 0, 0.25, 0.2918]]}}, "values": {"volume_Å3_per_atom": 27.53, "density_g_per_cm3": 5.68, "formation_energy_eV_per_atom": -0.563, "band_gap_eV": 0.0, "magnetic_order": "none"}, "measured": ["Measured at an unlisted temperature: a = 4.769 Å and c = 14.737 Å (Zeitschrift für Naturforschung B 35, 397, 1980; COD 7221343). That crystal was made under high pressure. The relaxed volume is 1.5% smaller. In the measured cell, the relaxed fractional coordinates put every atom within 0.01 Å of its measured place."], "notes_on_the_results": {"notes": ["Relaxed BaGe₂: space group I4_1/amd, 6 atoms in the primitive cell, 27.53 Å³ per atom, 5.68 g/cm³", "Neighbours: Ba has 12 Ge (4 at 3.40 and 8 at 3.57 Å). Ge has 3 Ge (1 at 2.46 and 2 at 2.66 Å) and 6 Ba (2 at 3.40 and 4 at 3.57 Å).", "Formation energy: −0.563 eV per atom, from bcc Ba (space group Im-3m) and Ge (space group Fd-3m).", "Magnetism: no moments survive from a start with parallel spins.", "Band gap (PBE+D3): none, so it is a metal. The density of states at the Fermi level, averaged over about 0.1 eV, is 0.39 per eV per atom."]}, "run_times": {"this_calculation": ["PBE+D3 single point, 4 runs (6 atoms): from 5 s (75 k-points, spin-polarised) to 9 s (576 k-points) on 4 vCPUs (AMD EPYC), summing to 25 s.", "PBE+D3 relaxation (6 atoms, 243 k-points, 5 steps): 11 s on 4 vCPUs (AMD EPYC).", "PBE+D3 single point with band energies (6 atoms, 288 k-points, bands at 128 k-points): 10 s on 4 vCPUs (AMD EPYC).", "s-dftd3, D3 dispersion energies at several volumes (6 atoms): 1 s on 4 vCPUs (Intel Xeon).", "Together these used 3.1 vCPU-minutes."]}}